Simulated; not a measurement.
{"formula": "Hf3WAl8", "space_group": "R3m", "property": "optical response and colour of a metal", "method": {"name": "r²SCAN", "program": "dft", "known_error": "In our tests on 21 metals, its reflectance near 633 nm missed the measured one by 4 percentage points in the median, but by 19 to 28 in copper, TiN and AuAl₂, and in an earlier test by 38 in VN."}, "notes": ["The spectrum is that of independent particles, without local fields or spin–orbit coupling. The free electrons' damping isn't calculated, but taken as 0.1 eV. The transitions between bands are smeared by 0.1 eV, and their lifetimes, which would smooth peaks and dips, are left out.", "A reflectance is a flat surface's at normal incidence, and the colour is that of its mirror reflection in daylight. They and ε are means over polarisations. The film is free-standing and has that mean ε, and the sunlight is AM1.5G. The sphere is far smaller than the wavelength, and a value for a range is a mean over photon energy. The dip is the lowest clear local minimum from 390 to 750 nm, and its place is only rough.", "The lowest plasmon is taken as the first energy at which ε₁ rises through zero with an ε₂ under 2, or under 5 if that zero is sharp. The strongest peak of energy loss can lie far higher. Over 8 eV ε₁ often grazes zero, so the plasmon can be many eV wide, and another zero could have counted. Its energy hasn't been tested against measurement."], "structure": {"cell": {"a": 5.178, "c": 25.424}, "sites": [["Hf", "3a", 0, 0, 0], ["Hf", "3a", 0, 0, 0.1274], ["Hf", "3a", 0, 0, 0.5053], ["W", "3a", 0, 0, 0.6262], ["Al", "3a", 0, 0, 0.3145], ["Al", "3a", 0, 0, 0.8151], ["Al", "9b", 0.1664, 0.8336, 0.3971], ["Al", "9b", 0.1661, 0.8339, 0.8987]], "relaxed_in": "r²SCAN", "starting_structure": "a calculated one from the Alexandria database"}, "values": {"unscreened_plasma_energy_of_free_electrons_eV": 3.39, "least_unscreened_plasma_energy_over_polarisations_eV": 3.33, "polarisation_of_plasmon_and_onset": "none, as they are those of the mean ε", "lowest_plasmon_eV": 17.39, "interband_onset_eV": null, "reflectance_percent": {"450 nm": 55, "550 nm": 54, "633 nm": 54, "650 nm": 54}, "permittivity_at_633_nm": {"ε1": 6.3, "ε2": 25}, "dip_in_reflectance": {"wavelength_nm": 720, "reflectance_percent": 52}, "interband_ε2": {"0.5 eV": 88, "0.75 eV": 39, "1 eV": 35, "1.25 eV": 28, "1.5 eV": 24, "2 eV": 24, "3 eV": 19, "5 eV": 11}, "colour_CIELAB": {"L*": 79, "a*": 0, "b*": -1, "C*": 1}, "sunlight_absorbed_by_an_opaque_piece_percent": 43, "daylight_through_a_10_nm_film_percent": 18, "width_of_hyperbolic_range_eV": 0.0, "absorption_of_a_small_sphere_in_water_um2_per_um3": {"400 to 700 nm": 11, "700 to 1350 nm": 5.0}, "mean_interband_ε2_from_800_to_2500_nm": 39}, "ground_state": {"method": "r²SCAN", "program": "dft", "energy_above_hull_meV_per_atom": 92, "magnetic_order": "none"}, "notes_on_the_results": {"notes": ["The free electrons' plasma energy is 3.39 eV (3.3 across c and 3.5 along c). The mean ε₁ first rises through zero at 1.26 eV, but with an ε₂ of 28 that is too damped to count as a plasmon. The lowest zero that is sharp, or has little loss, is the plasmon at 17.39 eV.", "The mean ε₂ of the transitions between bands is already over 1 at 0.3 eV, the lowest energy that is looked at, so no onset is given. A clear window, in which it stays under 1 just above the plasmon, is looked for only where the plasmon lies under 5 eV.", "The absorption of a small sphere of it in water has no strong, clear peak between 0.5 and 5 eV, but rises to 49 μm² per μm³ by 5 eV. The sphere's plasmon needs ε₁ near −3.5 and a small ε₂.", "From 2.79 eV to 3.12 eV, ε₁ is negative for one polarisation and positive for another, and that is the widest of several such stretches. But to count as hyperbolic it has to be larger in size than ε₂ in both, and no such range is 0.05 eV wide. Within that stretch it comes nearest at 3.00 eV, where ε is −0.97 + 19i across c and 0.95 + 20i along c."]}, "run_times": {"this_property": ["r²SCAN single point with independent-particle optics (12 atoms, 338 k-points, 169-point k-mesh for the optics, 138 bands, k·p interpolation between the k-points): 74 s on 4 vCPUs (AMD EPYC)."]}}